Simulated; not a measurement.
{"formula": "Ba2Ca3Au4", "space_group": "P2_1/c", "property": "electric field gradients and quadrupole couplings", "method": {"name": "r²SCAN", "program": "dft", "known_error": "These runs use's own PAW data, which differ from the ground state's."}, "notes": ["The gradients are for atoms at rest. Vzz is the tensor's principal value of largest size. A coupling is the size of eQVzz/h, for the isotope's tabulated quadrupole moment Q (Stone, IAEA, INDC(NDS)-0833, 2021). A site's number counts its element's sites in the structure's order.", "Spin–orbit coupling is left out, which can move the gradients at and beside Au. In our tests it moved some heavy elements' by next to nothing, and Bi's in Bi₂Se₃ by over half."], "caution": "Some of these results are doubtful; see the notes after them.", "values": {"sites": {"Ba": {"Vzz_1e21_V_per_m2": -4.36, "asymmetry": 0.55, "isotope": "137Ba", "quadrupole_coupling_size_MHz": 24.9, "highest_NQR_line_MHz": 13.0}, "Ca1": {"Vzz_1e21_V_per_m2": 1.01, "asymmetry": 0.36, "isotope": "43Ca", "quadrupole_coupling_size_MHz": 0.993, "highest_NQR_line_MHz": 0.21}, "Ca2": {"Vzz_1e21_V_per_m2": 0.95, "asymmetry": 0.6, "isotope": "43Ca", "quadrupole_coupling_size_MHz": 0.935, "highest_NQR_line_MHz": 0.193}, "Au1": {"Vzz_1e21_V_per_m2": 12.9, "asymmetry": 0.61, "Vzz_axis": "at 83° to its shortest bond (to Au)", "isotope": "197Au", "quadrupole_coupling_size_MHz": 171, "highest_NQR_line_MHz": 90.7}, "Au2": {"Vzz_1e21_V_per_m2": -12.9, "asymmetry": 0.75, "Vzz_axis": "at 16° to its shortest bond (to Au)", "isotope": "197Au", "quadrupole_coupling_size_MHz": 171, "highest_NQR_line_MHz": 93.0}}}, "structure": {"cell": {"a": 8.294, "b": 8.313, "c": 8.19, "beta": 109.68}, "sites": [["Ba", "4e", 0.3083, 0.1733, 0.4346], ["Ca", "2a", 0, 0, 0], ["Ca", "4e", 0.2482, 0.6681, 0.2515], ["Au", "4e", 0.0012, 0.6269, 0.872], ["Au", "4e", 0.4123, 0.5416, 0.6299]], "relaxed_in": "r²SCAN", "starting_structure": "a calculated one from the Alexandria database"}, "ground_state": {"method": "r²SCAN", "program": "dft", "energy_above_hull_meV_per_atom": 0, "magnetic_order": "none"}, "notes_on_the_results": {"notes": ["By Löwdin's projections in the DFT code, Au1's d orbitals hold 9.71 electrons, and dxy + dx²−y² − (dxz + dyz)/2 − dz² is 0.00, with z along the axis of Vzz; Au2's d orbitals hold 9.71 electrons, and dxy + dx²−y² − (dxz + dyz)/2 − dz² is 0.00, with z along the axis of Vzz. These counts move charge from anions to cations, so they compare only between sites with like neighbours, and to about 0.03 electron. A positive imbalance makes Vzz more positive, but uneven p orbitals, which aren't counted, often outweigh it.", "The gradient at Au1 and Au2 is less sure than the known error says. Those of linear gold(I) were 11 to 38% too small, and those of square-planar gold(III) up to 1.9 mm/s off, most of all where the measured one is near zero.", "At Ba, Ca1 and Ca2, a coarser mesh of k-points may change the gradient by up to a quarter, or by 0.04 × 10²¹ V/m² where it is small."]}, "run_times": {"this_property": ["r²SCAN single point with electric field gradients (18 atoms, 352 k-points): 2.1 min on 16 vCPUs (Intel Xeon).", "r²SCAN single point with electric field gradients on a coarser k-mesh as a check (18 atoms, 180 k-points): 2.2 min on 4 vCPUs (Intel Xeon).", "r²SCAN single point (18 atoms, 180 k-points): 38 s on 16 vCPUs (AMD EPYC).", "Together these used 52 vCPU-minutes."]}}